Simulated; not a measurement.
{"formula": "CaY2VO6", "space_group": "P1", "property": "band gap", "method": {"name": "HSE06, without phonons or spin–orbit coupling", "program": "dft", "known_error": "In our tests on seven magnetic oxides of Ti or V, HSE06's gap was 0.9 to 2.2 eV wider than the measured one."}, "notes": ["Excitations within a partly filled d shell can absorb light far below this gap.", "Coordinates of k are in the reciprocal axes of the conventional cell.", "The remaining notes are on the crystal's structure and ground state.", "r²SCAN+U can choose the wrong magnetic order, or give one to a crystal that really has none.", "A U can give moments to a compound with one d electron that really has none, as it does the metal SrVO₃, and VO₂, whose ions really pair."], "caution": "The crystal's structure or ground state is in some doubt; see the notes after the results.", "structure": {"cell": {"a": 5.537, "b": 5.591, "c": 5.771, "alpha": 91.2, "beta": 117.74, "gamma": 119.62}, "sites": [["Ca", "1a", 0, 0, 0], ["Y", "1a", 0.5514, 0.273, 0.8287], ["Y", "1a", 0.5636, 0.7853, 0.3396], ["V", "1a", 0.976, 0.4855, 0.4646], ["O", "1a", 0.0673, 0.3938, 0.1976], ["O", "1a", 0.0703, 0.2265, 0.6615], ["O", "1a", 0.442, 0.8372, 0.6651], ["O", "1a", 0.5185, 0.1246, 0.1876], ["O", "1a", 0.8072, 0.675, 0.192], ["O", "1a", 0.8353, 0.5899, 0.6559]], "relaxed_in": "r²SCAN+U (U = 1 eV on V)", "starting_structure": "a calculated one from the Alexandria database"}, "values": {"band_gap_eV": 3.07, "gap_type": "direct", "valence_top_at": "zone-boundary point k = (0.5, −0.5, 0)", "conduction_bottom_at": "zone-boundary point k = (0.5, −0.5, 0)", "least_direct_gap_eV": 3.07, "sizes_of_the_largest_moments_within_atomic_spheres_μB": {"V": 0.78}}, "ground_state": {"method": "r²SCAN+U", "program": "dft", "energy_above_hull_meV_per_atom": 104, "band_gap_eV": 1.41, "magnetic_order": "ferromagnetic", "kind_of_order_is_decided_in_this_method": false}, "notes_on_the_results": {"notes": ["Both edges belong to the majority spin.", "The remaining notes are on the crystal's structure and ground state.", "The magnetic order is undecided, since the lowest states are too close to rank with confidence.", "The gap depends on the order: in r²SCAN+U and on the same k-points, another state, with opposed spins and no net moment, has a gap that is 0.09 eV wider."]}, "run_times": {"this_property": ["HSE06 single point with band energies (10 atoms, 60 k-points, bands at 8 k-points, spin-polarised): 31 s on 16 vCPUs (AMD EPYC)."]}}